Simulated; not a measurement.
{"formula": "Sc3Ru2Ga4", "space_group": "C2/m", "property": "Mössbauer parameters", "of": {"nucleus": "99Ru"}, "method": {"name": "r²SCAN", "program": "dft", "known_error": "In our tests its isomer shifts missed 11 measured ones by 0.06 mm/s on average, of a range of 1.9."}, "notes": ["The parameters are for atoms at rest. Velocities are for the γ ray of 89.4 keV. The coupling is eQVzz, for the excited level's tabulated quadrupole moment Q of +231 mb (Stone, IAEA, INDC(NDS)-0833, 2021).", "The isomer shift is against Ru metal, from the density at the nucleus by a straight line that is fitted to the measured shifts of 11 sites. Four of those are complex ions, which we calculated in salts of our own choice. We haven't compared this nucleus's calculated couplings with measured ones."], "values": {"sites": {"Ru": {"isomer_shift_mm_per_s": -0.34, "quadrupole_coupling_mm_per_s": 0.75, "Vzz_1e21_V_per_m2": 9.72, "asymmetry": 0.46, "Vzz_axis": "towards a neighbouring Ga"}}}, "structure": {"cell": {"a": 10.195, "b": 4.322, "c": 8.1, "beta": 121.27}, "sites": [["Sc", "2a", 0, 0, 0], ["Sc", "4i", 0.3379, 0, 0.3275], ["Ru", "4i", 0.3669, 0, 0.6908], ["Ga", "4i", 0.0753, 0, 0.4059], ["Ga", "4i", 0.3168, 0, 0.9706]], "relaxed_in": "r²SCAN", "starting_structure": "a calculated one from the Alexandria database"}, "ground_state": {"method": "r²SCAN", "program": "dft", "energy_above_hull_meV_per_atom": 40, "magnetic_order": "none"}, "notes_on_the_results": {"notes": ["By Löwdin's projections, Ru's d orbitals hold 7.50 electrons, and dxy + dx²−y² − (dxz + dyz)/2 − dz² is +0.12, with z along the axis of Vzz. These counts move charge from anions to cations, so they compare only between sites with like neighbours, and to about 0.03 electron. A positive imbalance makes Vzz more positive, but uneven p orbitals, which aren't counted, often outweigh it."]}, "run_times": {"this_property": ["r²SCAN single point with electric field gradients, 2 runs (9 atoms): 18 s (1,344 k-points) and 37 s (2,688 k-points) on 16 vCPUs (AMD EPYC).", "r²SCAN single point (9 atoms, 576 k-points): 14 s on 16 vCPUs (AMD EPYC).", "Together these used 18 vCPU-minutes."]}}